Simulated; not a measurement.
{"formula": "Ca5MnP4", "space_group": "Cm", "property": "band gap", "method": {"name": "HSE06, without phonons or spin–orbit coupling", "program": "dft", "known_error": "We have no test on such magnets, and in our tests on 44 magnetic insulators of 3d metals HSE06 missed the measured gap by 0.7 eV on average."}, "notes": ["Whether the gap is direct is judged in the zone of the magnetic cell, which is twice as large as the crystal's primitive cell and folds its bands.", "The remaining notes are on the crystal's structure and ground state.", "r²SCAN can choose the wrong magnetic order, or give one to a crystal that really has none."], "structure": {"cell": {"a": 16.549, "b": 4.073, "c": 7.19, "beta": 91.89}, "sites": [["Ca", "2a", 0, 0, 0], ["Ca", "2a", 0.0644, 0, 0.4855], ["Ca", "2a", 0.2062, 0, 0.943], ["Ca", "2a", 0.387, 0, 0.6375], ["Ca", "2a", 0.8401, 0, 0.2471], ["Mn", "2a", 0.7167, 0, 0.5913], ["P", "2a", 0.2317, 0, 0.3942], ["P", "2a", 0.467, 0, 0.2864], ["P", "2a", 0.5892, 0, 0.7851], ["P", "2a", 0.8244, 0, 0.8499]], "relaxed_in": "r²SCAN", "starting_structure": "a calculated one from the Open Quantum Materials Database"}, "values": {"band_gap_eV": 2.01, "gap_type": "direct", "least_direct_gap_eV": 2.01}, "ground_state": {"method": "r²SCAN", "program": "dft", "energy_above_hull_meV_per_atom": 39, "band_gap_eV": 1.53, "magnetic_order": "antiferromagnetic"}, "run_times": {"this_property": ["HSE06 single point with band energies (20 atoms, 18 k-points, bands at 7 k-points, spin-polarised): 66 s on 16 vCPUs (AMD EPYC).", "HSE06 single point (20 atoms, 18 k-points, spin-polarised): 32 s on 16 vCPUs (AMD EPYC).", "Together these used 26 vCPU-minutes."]}}